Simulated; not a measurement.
{"formula": "Na3Sc2USe6", "space_group": "C2/m", "property": "effective masses", "method": {"name": "r²SCAN without spin–orbit coupling or phonons, as the bare bands' conductivity masses, averaged over each edge's carriers at 300 K", "program": "The DFT code and BoltzTraP2 26.3.1", "known_error": "We have no test on magnets or on bands as narrow as its holes', whose masses depend strongly on the functional, and whose real carriers often hop as small polarons."}, "notes": ["A carrier's mass is the harmonic mean over directions.", "The distance to the next band is the least at one k-point, among the states within 0.1 eV of the edge.", "A density-of-states mass is that of one band with both spins which would hold as many carriers.", "The moments are held in their order, which a real crystal may have lost at 300 K. Another order, even of nearly the same energy, can halve or double a heavy mass.", "Values are capped at 50 mₑ. A heavier mass is only rough, and the interpolation's noise can make it far too light.", "In reality an actinide's 5f bands are much changed by spin–orbit coupling and by correlation, which are left out, so the figures for any edge that is made of them are only a rough guide.", "Coordinates of k are in the reciprocal axes of the conventional cell.", "The remaining notes are on the crystal's structure and ground state.", "A partly filled 5f shell has several states in r²SCAN, and a calculation can end in one that is up to 0.1 eV per atom above the lowest, with another gap and another ranking of the magnetic orders.", "The ground state's moments on uranium are the spins alone, without the orbital moments that spin–orbit coupling brings. The real moments on uranium, and their order, may be quite different, or they may vanish.", "r²SCAN puts the filled 5f levels of uranium too high and the empty ones too low, so the real gap may be much wider than r²SCAN's.", "With spin–orbit coupling a gap in r²SCAN is usually too narrow, so it needn't be nearer the real one than the gap without.", "r²SCAN can choose the wrong magnetic order, or give one to a crystal that really has none."], "caution": "Some of these results are doubtful; see the notes after them.", "values": {"electron_mass_mₑ": 0.6, "electron_masses_by_direction_mₑ": {"along b": 0.48, "at 9° from a": 0.51, "at 9° from the normal to the ab plane": 1.0}, "electron_density_of_states_mass_mₑ": 0.81, "effective_density_of_conduction_states_at_300_K_per_cm3": 1.8e+19, "conduction_bottom_at": "zone-boundary point k = (0, 1, 0)", "distance_to_the_next_conduction_band_of_its_spin_eV": 0.31, "distance_to_the_conduction_bottom_of_the_other_spin_eV": 0.17, "hole_mass_mₑ": 4.6, "hole_masses_by_direction_mₑ": {"along a": 3.1, "along b": 3.1, "normal to the ab plane": "over 50"}, "hole_density_of_states_mass_mₑ": 4.5, "effective_density_of_valence_states_at_300_K_per_cm3": 2.4e+20, "valence_top_at": "near k = (0.67, 0, −0.15)", "distance_to_the_next_valence_band_of_its_spin_eV": 0.0, "distance_to_the_valence_top_of_the_other_spin_eV": 1.86}, "structure": {"cell": {"a": 6.998, "b": 12.131, "c": 7.301, "beta": 108.75}, "sites": [["Na", "2a", 0, 0, 0], ["Na", "4g", 0, 0.3365, 0], ["Sc", "4h", 0, 0.1673, 0.5], ["U", "2d", 0, 0.5, 0.5], ["Se", "4i", 0.2237, 0, 0.7256], ["Se", "8j", 0.2513, 0.3241, 0.725]], "relaxed_in": "r²SCAN", "starting_structure": "a calculated one from the Alexandria database"}, "ground_state": {"method": "r²SCAN", "program": "dft", "energy_above_hull_meV_per_atom": 13, "magnetic_order": "ferromagnetic"}, "notes_on_the_results": {"notes": ["Spin–orbit coupling, which is left out, takes much of r²SCAN's gap, so the real masses may be far from these, and even several times lighter.", "Holes, whose edge lies at a point near k = (0.67, 0, −0.15): 3.12 mₑ along a, 3.15 along b and 120 normal to the ab plane, with a harmonic mean of 4.64. Their density-of-states mass, that of one band with both spins which would hold as many carriers as all their valleys do, is 4.53 mₑ. At the edge's own wavevector, the next band of its spin lies 0.09 eV lower. Among the states within 0.1 eV of the edge, that vertical distance falls to zero. The other spin's edge lies about 1.86 eV lower.", "The gap of these bands, 0.11 eV, is well under HSE06's, 0.88, so their edges may be other states than the real ones, or have other shapes."]}, "run_times": {"this_property": ["r²SCAN single point with band energies, 7 runs (12 atoms, 180 k-points, spin-polarised): from 2.3 min (bands at 1 k-point) to 5.0 min (bands at 263 k-points) on 16 vCPUs, summing to 22 min.", "BoltzTraP2, band interpolation and Boltzmann transport (12 atoms, 8 bands, 697 irreducible k-points): 36 s on 4 vCPUs (AMD EPYC).", "Together these used 6.0 vCPU-hours."]}}